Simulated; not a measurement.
{"formula": "Bi4In2S9", "space_group": "P-3c1", "property": "point defect", "of": {"defect": "Sn on Bi's site", "site": ["Bi", "4d", "1/3", "2/3", 0.02]}, "method": {"name": "HSE06 supercell at one k-point, with the atoms held where r²SCAN+rVV10 left them after a search in PBEsol, and corrected for its size", "program": "VASP 6.6.1, with our DFT code for the band gap and the permittivities, and pydefect 0.10.1 for the correction"}, "notes": ["Only the nearest neighbours are listed, so longer bonds may be left out.", "The remaining notes are on the crystal's structure and ground state.", "The ground state's band edges weren't searched for again with spin–orbit coupling, so its gap with that may be too wide. The ground state's two gaps alone don't show whether spin–orbit coupling has inverted the bands.", "Without spin–orbit coupling, the gap in r²SCAN+rVV10 of a compound of Pb, Bi or Po can be far wider than the real one, as it is in PbTe and Bi₂Te₃.", "With spin–orbit coupling a gap in r²SCAN+rVV10 is usually too narrow, unless the bands are inverted, so it needn't be nearer the real one than the gap without."], "caution": "Some of these results are doubtful; see the notes after them.", "values": {"host_band_gap_eV": 1.26, "stable_charges": [1, -1], "transition_levels": [{"charges": "+1/-1", "above_valence_band_eV": 0.64, "below_conduction_band_eV": 0.61}]}, "structure": {"cell": {"a": 6.896, "c": 18.559}, "sites": [["Bi", "4d", "1/3", "2/3", 0.02], ["Bi", "4d", "1/3", "2/3", 0.3137], ["In", "4c", 0, 0, 0.1509], ["S", "6f", 0.2833, 0, 0.25], ["S", "12g", 0.0316, 0.348, 0.9142]], "relaxed_in": "r²SCAN+rVV10", "starting_structure": "a calculated one from the Alexandria database"}, "ground_state": {"method": "r²SCAN+rVV10", "program": "our DFT code", "energy_above_hull_meV_per_atom": 69, "magnetic_order": "none"}, "notes_on_the_results": {"notes": ["Charges from +1 to −1 were calculated, in a supercell of 90 atoms whose images lie 11.9 Å apart. There, at one mean-value k-point, away from Γ, VASP relaxed ten defect structures with PBEsol, and then, with r²SCAN+rVV10, the best at each charge that the defect held. A relaxation stops, often at its first step in the second functional, once it is predicted to gain under 4 meV more in the first or 8 meV in the second, and that gain is counted. One that runs out of steps may have up to 50 meV left. The size correction (after Kumagai and Oba) uses a static permittivity of 36 to 42 by axis. Of two sites it is on the one that is lowest at a charge of −1, by 0.15 eV in PBEsol. Its other charges were started only there, and on another site its levels may differ.", "VASP then ran HSE06 on four of the defect's structures and on the perfect cell, with the atoms held. Those are the states that were stable in r²SCAN or might become so, and the hybrid hasn't tested any other charge. The valence-band top is the perfect cell's highest level, moved by r²SCAN's step from its k-point to the true top, and the gap of 1.3 eV is HSE06's by our DFT code. These values leave out spin–orbit coupling, which narrows the ground state's gap by 0.34 eV.", "As the Fermi level rises through the gap, the defect's charge goes from +1 to −1. (+1/−1) lies 0.64 eV above the valence-band top and 0.61 eV below the conduction-band bottom. It takes more than one electron at once (negative U), and there the charge 0 lies 0.11 eV higher.", "Counting from the valence-band top, the study from r²SCAN+rVV10's energies, in the same gap, has (+1/0) at 0.65 eV; (0/−1) at 0.68 eV. That study's energy at a charge of 0 isn't plain r²SCAN's, whose self-interaction tends to spread a carrier. The trapped electron's energy is taken from its orbital, as calculated in the same structure without that carrier. Not all of that study's levels are settled.", "At a charge of −1, it has 6 S at 2.76 to 2.95 Å, where Bi had 6 S at 2.75 to 2.90 Å. At a charge of +1, it has 6 S at 2.56 to 2.72 Å, where Bi had 6 S at 2.75 to 2.90 Å.", "With self-interaction taken out, the study in r²SCAN traps an electron 0.61 eV from the conduction-band bottom, at a charge of 0. Methods can differ by half an eV or more on such a carrier, even on one structure."], "on_the_method": {"known_error": "Twenty donors' levels were 0.13 eV from measured ones on average, but the eight deeper than 0.1 eV were 0.3 off and the worst 1.2."}}, "run_times": {"this_property": ["Our DFT code, r²SCAN single point (30 atoms, 36 k-points): 43 s on 4 vCPUs (Intel Xeon Platinum 8259CL).", "Our DFT code, r²SCAN single point (30 atoms, 72 k-points): 13 s on 16 vCPUs (AMD EPYC).", "Our DFT code, r²SCAN single point with band energies, 2 runs (30 atoms, 36 k-points): 11 s (bands at 4 k-points) and 26 s (bands at 48 k-points) on 16 vCPUs (AMD EPYC).", "Our DFT code, HSE06 single point (30 atoms, 36 k-points): 3.1 min on 32 vCPUs (AMD EPYC).", "Our DFT code, r²SCAN single point with band energies (30 atoms, 36 k-points, bands at 4 k-points): 18 s on 4 vCPUs (AMD EPYC 9R45).", "Our DFT code, r²SCAN DFPT Γ-point phonons, permittivity and Born charges with their ground state (30 atoms, 36 k-points, further k-points of its own for the field's response): 11 s on one H100 GPU.", "pydefect, finite-size charge corrections, 17 runs: 2 to 4 s each on 4 vCPUs, summing to 45 s.", "Its runs, timed or not, include those on the perfect crystal, and the semilocal search for the defect's structures."]}}